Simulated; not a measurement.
{"material": "PdCu₃ on AlAs(001)", "family": "metallic compounds on III–V and II–VI semiconductors", "design": {"semiconductor": "AlAs", "face": "(001)", "contact": "PdCu3"}, "name": "PdCu₃ on AlAs(001)", "semiconductor": "AlAs", "semiconductor_face": "(001)", "contact": "PdCu3", "contact_structure": "relaxed from COD 5910109", "contact_space_group": "Pm-3m", "spin": "none, so any magnetic order is left out", "terminating_element": null, "segregated_element": null, "method": "Periodic cells of alternating semiconductor and contact, each with two interfaces and its own orientation of the contact, which takes the strain. The learned potential PET-MAD chose each cell's endings and arrangement. Our DFT code then relaxed all but the semiconductor's middle in r²SCAN (PAW, 480 eV). A barrier joins r²SCAN's Fermi level to the bulk's HSE06 band edges through the electrostatic potential in that middle, with spin–orbit coupling in the valence edge. It and the interface energy are means of the cell's two interfaces. The interface energy is against the bulk semiconductor and the strained contact, whose strain energy is the learned potential's, at the chemical potentials given, which are in the middle of any range that is left free, and against the pure element for any added atoms. That with no reservoir has each cell at the potentials that favour it least, of those that the two crystals allow. A relaxation has settled once its forces are under 0.12 eV/Å and the next step promises under 0.03 eV, or once they are under 0.35 eV/Å and two steps have gained under 0.03 eV.", "check_against_measurements": {"summary": "This method failed its comparison with measurements on such contacts. Against 47 published barriers of cleanly laid contacts on III–V crystals, nearly all pure metals and two on an antimony-covered face, it was 0.30 eV off (root mean square), and 0.19 eV too low on average. The difference between two contacts on one crystal was 0.22 eV off, which is worse than the 0.17 eV of predicting none, though the difference between two semiconductors under one metal did beat that. These compounds, the ordered alloys and interface energies are unchecked. So these values are this method's, and aren't known to be a real contact's.", "properties": {}}, "notes": ["arsenic's chemical potential is against its layers as r²SCAN relaxed them, which lie much further apart than in grey arsenic", "every interface is clean and at 0 K; the search lets the outer 3 to 4 Å of each crystal mix, which for a reactive metal can take up most or all of the contact, as that may be only 11 Å thick", "the search is short and can miss the lowest arrangement, and the barriers have no image lowering or band bending", "the k-mesh is shifted to leave out the zone's centre, so states at a band's very edge aren't sampled; a negative barrier means that the Fermi level lies in the band, and its size is rough", "VASP supplied the band edges' small steps from the k-mesh to the true extrema, and the spin–orbit shift"], "caution": "Some of these results are doubtful; see the notes after them.", "electron_barrier_eV": 0.96, "hole_barrier_eV": 1.04, "hse06_band_gap_eV": 1.99, "interface_energy_J_per_m2": 0.63, "interface_energy_with_no_reservoir_J_per_m2": 1.16, "values_are": "means over the cells", "cells_without_a_result": 0, "barrier_standard_error_eV": 0.14, "barrier_standard_error_is": "from the 0.14 eV by which such a contact's cells usually scatter", "chemical_potentials_against_the_elements_eV": {"Al": -0.63, "As": -0.63, "Pd": -0.2, "Cu": -0.07}, "cells": [{"contact_face": "(100)", "contact_strains_percent": [-2.3, -2.3], "area_angstrom2": 64.4, "formula": "Al40As35Cu49Pd22", "electron_barrier_eV": 0.96, "hole_barrier_eV": 1.04, "interface_energy_J_per_m2": 0.63, "rough_electron_barriers_at_the_semiconductors_upper_and_lower_faces_from_the_field_in_its_middle_eV": [1.01, 0.9], "k_mesh": [4, 4, 1], "largest_force_eV_per_angstrom": 0.056, "relaxation_settled": true, "thickest_mixed_layer_angstrom": 2.3, "contact_atoms": 71, "contact_atoms_over_3.6_angstrom_from_the_semiconductors": 36, "structure_from_the_learned_potential": {"lattice_angstrom": [[8.028, 0.0, 0.0], [0.0, 8.028, 0.0], [3.446, -0.376, 39.502]], "species": ["Cu", "Cu", "Cu", "Cu", "Cu", "Cu", "Cu", "Cu", "Cu", "Cu", "Cu", "Al", "Cu", "Cu", "Cu", "Pd", "Pd", "Pd", "Pd", "Al", "Al", "Al", "Al", "Pd", "Pd", "As", "As", "As", "As", "Al", "Al", "Al", "Al", "As", "As", "As", "As", "Al", "Al", "Al", "Al", "As", "As", "As", "As", "Al", "Al", "Al", "Al", "As", "As", "As", "As", "Al", "Al", "Al", "Al", "As", "As", "As", "As", "Al", "Al", "Al", "Al", "As", "As", "As", "As", "Al", "Al", "Al", "Al", "As", "As", "As", "As", "Al", "Al", "Al", "Al", "As", "As", "As", "As", "Al", "Al", "Al", "Al", "Pd", "As", "As", "As", "Pd", "Pd", "Al", "Pd", "Pd", "Pd", "Al", "Cu", "Cu", "Cu", "Cu", "Cu", "Al", "Cu", "Cu", "Cu", "Cu", "Cu", "Cu", "Cu", "Cu", "Cu", "Cu", "Pd", "Cu", "Pd", "Cu", "Pd", "Cu", "Pd", "Cu", "Pd", "Cu", "Cu", "Cu", "Cu", "Cu", "Cu", "Cu", "Cu", "Cu", "Cu", "Cu", "Pd", "Cu", "Pd", "Cu", "Pd", "Cu", "Pd", "Cu", "Pd", "Cu"], "cartesian_positions_angstrom": [[1.994, 6.926, -16.564], [2.818, 1.313, -16.561], [5.155, 0.476, -16.541], [0.446, 2.077, -16.502], [5.949, 2.847, -16.496], [7.63, 7.693, -16.495], [6.746, 5.311, -16.479], [4.353, 6.123, -16.482], [1.164, 4.555, -16.479], [3.55, 3.692, -16.475], [6.879, 1.27, -14.813], [7.588, 3.642, -14.77], [5.125, 4.423, -14.744], [1.97, 2.948, -14.674], [0.269, 6.105, -14.646], [1.534, 0.363, -14.55], [2.746, 5.53, -14.5], [5.828, 7.029, -14.49], [4.269, 1.779, -14.454], [3.65, 7.654, -13.29], [7.812, 7.995, -12.867], [6.398, 5.348, -12.828], [3.532, 3.844, -12.8], [6.144, 2.912, -12.804], [0.787, 4.178, -12.716], [4.033, 1.709, -11.557], [0.124, 2.028, -11.477], [3.969, 5.946, -11.404], [0.008, 6.172, -11.174], [6.07, 2.04, -10.085], [2.091, 1.989, -10.011], [5.951, 6.062, -9.837], [2.072, 5.992, -9.84], [5.994, 3.986, -8.553], [6.005, 0.086, -8.534], [2.024, 0.02, -8.519], [2.018, 3.953, -8.519], [8.008, 3.989, -7.118], [8.021, 0.006, -7.112], [4.02, 4.0, -7.086], [4.02, 0.031, -7.086], [4.017, 6.028, -5.693], [4.014, 2.014, -5.659], [8.027, 6.011, -5.706], [8.025, 2.0, -5.68], [6.021, 2.007, -4.257], [6.021, 6.021, -4.257], [2.007, 2.007, -4.257], [2.007, 6.021, -4.257], [6.021, 4.014, -2.838], [6.021, 0.0, -2.838], [2.007, 4.014, -2.838], [2.007, 0.0, -2.838], [0.0, 0.0, -1.419], [0.0, 4.014, -1.419], [4.014, 0.0, -1.419], [4.014, 4.014, -1.419], [0.0, 2.007, 0.0], [0.0, 6.021, 0.0], [4.014, 2.007, 0.0], [4.014, 6.021, 0.0], [2.007, 6.021, 1.419], [2.007, 2.007, 1.419], [6.021, 6.021, 1.419], [6.021, 2.007, 1.419], [2.007, 0.0, 2.838], [2.007, 4.014, 2.838], [6.021, 0.0, 2.838], [6.021, 4.014, 2.838], [4.014, 4.014, 4.257], [4.014, 0.0, 4.257], [8.028, 4.014, 4.257], [8.028, 0.0, 4.257], [3.961, 6.022, 5.687], [4.015, 2.008, 5.706], [8.039, 6.02, 5.674], [8.062, 2.003, 5.676], [6.003, 6.015, 7.026], [6.06, 2.017, 7.076], [1.975, 6.031, 7.159], [2.008, 2.019, 7.148], [6.007, 4.049, 8.452], [1.919, 4.013, 8.619], [6.136, 7.999, 8.427], [2.056, 0.01, 8.628], [4.043, 3.81, 9.914], [7.871, 4.021, 10.083], [4.265, 0.142, 9.955], [7.991, 0.14, 10.077], [2.256, 7.58, 11.316], [6.905, 2.032, 11.278], [4.472, 5.932, 11.352], [7.9, 6.111, 11.57], [4.294, 2.013, 11.525], [1.641, 2.531, 11.471], [2.188, 4.935, 11.818], [6.142, 4.952, 13.315], [4.592, 8.117, 13.462], [7.866, 1.715, 13.525], [2.244, 0.94, 13.46], [7.068, 7.328, 13.657], [0.639, 4.142, 13.634], [1.369, 6.559, 13.65], [3.697, 5.712, 13.659], [3.034, 3.323, 13.636], [5.501, 2.521, 13.658], [5.404, 6.515, 15.422], [7.805, 5.73, 15.435], [2.988, 7.337, 15.437], [0.641, 8.152, 15.445], [6.236, 0.874, 15.436], [3.822, 1.699, 15.411], [2.192, 4.929, 15.442], [7.042, 3.368, 15.44], [1.44, 2.505, 15.439], [4.63, 4.125, 15.408], [3.026, 3.32, 17.312], [5.427, 2.516, 17.314], [7.834, 1.724, 17.315], [2.216, 0.914, 17.348], [4.616, 8.13, 17.325], [7.026, 7.335, 17.337], [1.399, 6.532, 17.334], [3.808, 5.729, 17.331], [6.215, 4.936, 17.337], [0.608, 4.129, 17.341], [4.61, 4.122, 19.221], [3.813, 1.722, 19.214], [1.419, 2.529, 19.212], [0.604, 8.143, 19.212], [6.225, 0.918, 19.197], [5.417, 6.527, 19.216], [3.006, 7.331, 19.217], [2.212, 4.922, 19.224], [7.833, 5.732, 19.225], [7.027, 3.329, 19.204], [3.01, 3.319, 21.136], [5.422, 2.53, 21.088], [7.833, 1.73, 21.071], [2.217, 0.908, 21.106], [4.626, 8.143, 21.081], [7.03, 7.338, 21.087], [1.406, 6.533, 21.117], [3.811, 5.731, 21.099], [6.227, 4.922, 21.102], [0.601, 4.126, 21.12]]}, "structure_relaxed_in_r2scan": {"lattice_angstrom": [[8.028, 0.0, 0.0], [0.0, 8.028, 0.0], [3.472, -0.386, 39.479]], "species": ["Cu", "Cu", "Cu", "Cu", "Cu", "Cu", "Cu", "Cu", "Cu", "Cu", "Cu", "Al", "Cu", "Cu", "Cu", "Pd", "Pd", "Pd", "Pd", "Al", "Al", "Al", "Al", "Pd", "Pd", "As", "As", "As", "As", "Al", "Al", "Al", "Al", "As", "As", "As", "As", "Al", "Al", "Al", "Al", "As", "As", "As", "As", "Al", "Al", "Al", "Al", "As", "As", "As", "As", "Al", "Al", "Al", "Al", "As", "As", "As", "As", "Al", "Al", "Al", "Al", "As", "As", "As", "As", "Al", "Al", "Al", "Al", "As", "As", "As", "As", "Al", "Al", "Al", "Al", "As", "As", "As", "As", "Al", "Al", "Al", "Al", "Pd", "As", "As", "As", "Pd", "Pd", "Al", "Pd", "Pd", "Pd", "Al", "Cu", "Cu", "Cu", "Cu", "Cu", "Al", "Cu", "Cu", "Cu", "Cu", "Cu", "Cu", "Cu", "Cu", "Cu", "Cu", "Pd", "Cu", "Pd", "Cu", "Pd", "Cu", "Pd", "Cu", "Pd", "Cu", "Cu", "Cu", "Cu", "Cu", "Cu", "Cu", "Cu", "Cu", "Cu", "Cu", "Pd", "Cu", "Pd", "Cu", "Pd", "Cu", "Pd", "Cu", "Pd", "Cu"], "cartesian_positions_angstrom": [[1.969, 6.944, -16.528], [2.794, 1.318, -16.531], [5.127, 0.474, -16.506], [0.42, 2.07, -16.487], [5.924, 2.828, -16.484], [7.6, 7.701, -16.489], [6.724, 5.317, -16.479], [4.331, 6.129, -16.461], [1.15, 4.561, -16.481], [3.537, 3.706, -16.46], [6.852, 1.264, -14.786], [7.567, 3.639, -14.761], [5.118, 4.429, -14.741], [1.956, 2.946, -14.696], [0.285, 6.098, -14.655], [1.52, 0.374, -14.507], [2.74, 5.517, -14.494], [5.848, 7.007, -14.491], [4.246, 1.799, -14.418], [3.683, 7.621, -13.354], [7.782, 7.932, -12.881], [6.416, 5.356, -12.811], [3.491, 3.845, -12.793], [6.123, 2.941, -12.776], [0.772, 4.157, -12.712], [4.043, 1.686, -11.595], [0.126, 1.976, -11.525], [3.978, 5.947, -11.413], [0.034, 6.19, -11.157], [6.078, 2.034, -10.12], [2.089, 1.999, -10.058], [5.971, 6.059, -9.843], [2.088, 6.001, -9.838], [6.009, 3.972, -8.563], [6.005, 0.093, -8.54], [2.037, 0.04, -8.526], [2.025, 3.946, -8.53], [8.019, 3.989, -7.125], [8.027, 0.01, -7.127], [4.027, 3.997, -7.102], [4.024, 0.034, -7.091], [4.019, 6.025, -5.694], [4.015, 2.018, -5.656], [8.029, 6.015, -5.707], [8.027, 2.001, -5.679], [6.021, 2.007, -4.257], [6.021, 6.021, -4.257], [2.007, 2.007, -4.257], [2.007, 6.021, -4.257], [6.021, 4.014, -2.838], [6.021, 0.0, -2.838], [2.007, 4.014, -2.838], [2.007, 0.0, -2.838], [0.0, 0.0, -1.419], [0.0, 4.014, -1.419], [4.014, 0.0, -1.419], [4.014, 4.014, -1.419], [0.0, 2.007, 0.0], [0.0, 6.021, 0.0], [4.014, 2.007, 0.0], [4.014, 6.021, 0.0], [2.007, 6.021, 1.419], [2.007, 2.007, 1.419], [6.021, 6.021, 1.419], [6.021, 2.007, 1.419], [2.007, 0.0, 2.838], [2.007, 4.014, 2.838], [6.021, 0.0, 2.838], [6.021, 4.014, 2.838], [4.014, 4.014, 4.257], [4.014, 0.0, 4.257], [8.028, 4.014, 4.257], [8.028, 0.0, 4.257], [3.964, 6.022, 5.67], [4.013, 2.008, 5.699], [8.036, 6.021, 5.665], [8.062, 2.004, 5.672], [5.997, 6.014, 7.022], [6.058, 2.019, 7.082], [1.979, 6.022, 7.144], [2.009, 2.004, 7.151], [6.017, 4.054, 8.462], [1.94, 4.007, 8.585], [6.139, 7.995, 8.423], [2.064, -0.008, 8.618], [4.037, 3.83, 9.93], [7.905, 4.021, 10.07], [4.263, 0.099, 9.953], [8.005, 0.094, 10.064], [2.273, 7.615, 11.356], [6.988, 2.009, 11.236], [4.507, 5.943, 11.357], [7.903, 6.086, 11.559], [4.283, 2.006, 11.504], [1.632, 2.518, 11.539], [2.213, 4.94, 11.823], [6.164, 4.966, 13.373], [4.61, 8.156, 13.478], [7.816, 1.712, 13.555], [2.224, 0.935, 13.504], [7.056, 7.336, 13.65], [0.64, 4.129, 13.634], [1.351, 6.552, 13.638], [3.717, 5.742, 13.676], [3.036, 3.331, 13.644], [5.49, 2.569, 13.641], [5.407, 6.54, 15.44], [7.799, 5.728, 15.426], [2.981, 7.344, 15.449], [0.619, 8.148, 15.455], [6.222, 0.892, 15.458], [3.821, 1.714, 15.428], [2.187, 4.932, 15.454], [7.036, 3.368, 15.465], [1.424, 2.506, 15.46], [4.625, 4.149, 15.425], [3.022, 3.324, 17.317], [5.418, 2.522, 17.325], [7.822, 1.73, 17.332], [2.205, 0.917, 17.353], [4.599, 8.134, 17.328], [7.02, 7.343, 17.336], [1.39, 6.535, 17.334], [3.803, 5.731, 17.337], [6.21, 4.942, 17.344], [0.604, 4.13, 17.345], [4.607, 4.12, 19.224], [3.806, 1.722, 19.221], [1.412, 2.532, 19.217], [0.601, 8.145, 19.214], [6.215, 0.92, 19.198], [5.414, 6.536, 19.216], [3.0, 7.326, 19.216], [2.209, 4.922, 19.225], [7.829, 5.731, 19.223], [7.023, 3.335, 19.219], [3.005, 3.314, 21.137], [5.423, 2.529, 21.094], [7.83, 1.723, 21.078], [2.214, 0.901, 21.104], [4.624, 8.143, 21.078], [7.028, 7.339, 21.089], [1.398, 6.531, 21.118], [3.812, 5.732, 21.1], [6.22, 4.935, 21.107], [0.594, 4.124, 21.126]]}}], "notes_on_the_results": {"notes": ["in its cell the two crystals have mixed, so the interface isn't abrupt: the barrier there is that of the mixed layer found, and not of the contact's own crystal and face, and the interface energy includes the heat of that reaction, as far as this thin cell and short search let it go", "the search could add or remove atoms at the chemical potentials given, as if from a reservoir, and the interface energy includes what that gained; had the two crystals been their only source, with pure elements left over, the same cells would give 1.16 J/m², or less if those elements reacted in turn"]}, "run_times": ["structure search with the learned potential PET-MAD (146 atoms): 850 s on 16 vCPUs (AMD EPYC).", "r²SCAN relaxation in our DFT code (146 atoms): 161 s on 16 vCPUs (AMD EPYC).", "r²SCAN single point in our DFT code (146 atoms): 1,030 s on 16 vCPUs (AMD EPYC)."]}